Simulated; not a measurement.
{"formula": "Mn3S4", "space_group": "P-1", "property": "band gap and magnetic moments under pressure", "method": {"name": "r²SCAN, from cells of slightly less and more volume with the shape and atoms relaxed, at 0 K", "program": "dft", "known_error": "In our tests of r²SCAN on nine mostly stiff crystals without moments, the gap's dE/d ln V was on average 1.0 eV from the measured one and its dE/dP 7 meV per GPa, though a soft crystal's error per GPa can be many times that, and those tests say nothing of a magnet's slopes."}, "notes": ["The remaining notes are on the crystal's structure and ground state.", "r²SCAN can choose the wrong magnetic order, or give one to a crystal that really has none."], "caution": "The crystal's structure or ground state is in some doubt; see the notes after the results.", "structure": {"cell": {"a": 3.691, "b": 6.065, "c": 6.495, "alpha": 64.99, "beta": 76.34, "gamma": 83.9}, "sites": [["Mn", "1a", 0, 0, 0], ["Mn", "2i", 0.3117, 0.2893, 0.4636], ["S", "2i", 0.1131, 0.4489, 0.7448], ["S", "2i", 0.3915, 0.0335, 0.2641]], "relaxed_in": "r²SCAN", "starting_structure": "a calculated one from the Alexandria database"}, "values": {"gap_slope_with_pressure_meV_per_GPa": -77.6, "gap_slope_with_log_volume_eV": 4.11, "least_direct_gap_slope_with_log_volume_eV": 2.85, "log_moment_slope_with_log_volume": 0.27, "hydrostatic_bulk_modulus_GPa": 53.0}, "ground_state": {"method": "r²SCAN", "program": "dft", "energy_above_hull_meV_per_atom": 21, "band_gap_eV": 0.14, "magnetic_order": "antiferromagnetic"}, "notes_on_the_results": {"notes": ["With 1% less and more volume (steps of 0.01 in ln V), and the shape and atoms relaxed, in the same magnetic order, the pressure changes by +0.54 and −0.52 GPa, which is a bulk modulus of 53.0 GPa. Each 1% of volume changes a by 0.43%, b by 0.22% and c by 0.32%, and the angles too.", "The r²SCAN gap changes by −42 meV when squeezed and by +40 meV when stretched, so dE/d ln V is 4.11 eV and dE/dP is −77.6 meV per GPa.", "The least direct gap changes by −29 meV when squeezed and by +28 meV when stretched, so its dE/d ln V is 2.85 eV and its dE/dP is −53.8 meV per GPa.", "The integral of the spin density's size, which is 1.85 μB per atom, changes by −0.28% when squeezed and by +0.27% when stretched, so d ln m/d ln V is 0.27.", "The remaining notes are on the crystal's structure and ground state.", "The crystal's relaxation began in space group C2/m with 7 atoms in the primitive cell, and didn't keep that symmetry.", "Against the structure on which the magnetic orders were first compared, the lowest one's relaxation strains the crystal by up to 8.9% and shifts atoms by up to 0.16 Å.", "Calculated moments can open a gap as narrow as this crystal's in one that is really a metal, as r²SCAN's do in TaSe₂, though a real gap may also be wider."]}, "run_times": {"this_property": ["r²SCAN relaxation in a fixed cell, 9 runs (14 atoms, 175 k-points, spin-polarised): from 15 s (1 step) to 36 s (2 steps) on 16 vCPUs, summing to 4.2 min.", "r²SCAN single point with band energies, 3 runs (14 atoms, 175 k-points, bands at 305 k-points, spin-polarised): 30 to 31 s each on 16 vCPUs (AMD EPYC), summing to 91 s.", "Together these used 92 vCPU-minutes."]}}